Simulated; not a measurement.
{"formula": "Li2Mg3NpS6", "space_group": "C2/m", "property": "effective masses", "method": {"name": "r²SCAN without spin–orbit coupling or phonons, as the bare bands' conductivity masses, averaged over each edge's carriers at 300 K", "program": "The DFT code and BoltzTraP2 26.3.1"}, "notes": ["A carrier's mass is the harmonic mean over directions.", "The distance to the next band is the least at one k-point, among the states within 0.1 eV of the edge.", "The masses are averaged over magnetic domains.", "The moments are held in their order, which a real crystal may have lost at 300 K. Another order, even of nearly the same energy, can halve or double a heavy mass.", "In reality an actinide's 5f bands are much changed by spin–orbit coupling and by correlation, which are left out, so the figures for any edge that is made of them are only a rough guide.", "The remaining notes are on the crystal's structure and ground state.", "A partly filled 5f shell has several states in r²SCAN, and a calculation can end in one that is up to 0.1 eV per atom above the lowest, with another gap and another ranking of the magnetic orders.", "The ground state's moments on neptunium are the spins alone, without the orbital moments that spin–orbit coupling brings. The real moments on neptunium, and their order, may be quite different, or they may vanish.", "r²SCAN puts the filled 5f levels of neptunium too high and the empty ones too low, so the real gap may be much wider than r²SCAN's.", "With spin–orbit coupling a gap in r²SCAN is usually too narrow, so it needn't be nearer the real one than the gap without.", "r²SCAN can choose the wrong magnetic order, or give one to a crystal that really has none."], "caution": "Some of these results are doubtful; see the notes after them.", "values": {"electron_mass_mₑ": 9.5, "electron_masses_by_direction_mₑ": {"normal to the ab plane": 5.7, "along b": 10, "along a": 24}, "electron_density_of_states_mass_mₑ": 9.9, "effective_density_of_conduction_states_at_300_K_per_cm3": 7.8e+20, "distance_to_the_next_conduction_band_of_its_spin_eV": 0.0, "hole_mass_mₑ": 6.7, "hole_masses_by_direction_mₑ": {"at 2° from c": 3.0, "along b": 15, "at 2° from the normal to the bc plane": 20}, "hole_density_of_states_mass_mₑ": 6.3, "effective_density_of_valence_states_at_300_K_per_cm3": 3.9e+20, "distance_to_the_next_valence_band_of_its_spin_eV": 0.0}, "structure": {"cell": {"a": 6.48, "b": 11.216, "c": 6.511, "beta": 109.46}, "sites": [["Li", "4g", 0, 0.166, 0], ["Mg", "2c", 0, 0, 0.5], ["Mg", "4h", 0, 0.3339, 0.5], ["Np", "2b", 0, 0.5, 0], ["S", "4i", 0.2525, 0, 0.2564], ["S", "8j", 0.2472, 0.1664, 0.7384]], "relaxed_in": "r²SCAN", "starting_structure": "a calculated one from the Alexandria database"}, "ground_state": {"method": "r²SCAN", "program": "dft", "energy_above_hull_meV_per_atom": 0, "magnetic_order": "antiferromagnetic"}, "notes_on_the_results": {"notes": ["HSE06 puts a band edge in another valley, so the masses may differ from these.", "The gap of these bands, 1.54 eV, is well under HSE06's, 2.90, so their edges may be other states than the real ones, or have other shapes.", "The magnetic cell is twice as large as the crystal's primitive cell. That folds the bands, so the next band can be the same one, brought from another wavevector."], "on_the_method": {"known_error": "We have no test on magnets or on bands as narrow as its electrons' and holes', whose masses depend strongly on the functional, and whose real carriers often hop as small polarons."}}, "run_times": {"this_property": ["r²SCAN single point with band energies, 4 runs (24 atoms, 108 k-points, spin-polarised): from 4.0 min (bands at 74 k-points) to 6.9 min (bands at 292 k-points) on 16 vCPUs (Intel Xeon), summing to 23 min.", "BoltzTraP2, band interpolation and Boltzmann transport (24 atoms, 16 bands, 326 irreducible k-points): 5 s on 4 vCPUs (AMD EPYC).", "Together these used 6.2 vCPU-hours."]}}